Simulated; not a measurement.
{"material": "amorphous SiO₂/largely crystalline HfO₂ with an oxide layer of 50% Ce and 50% Sn", "family": "dipole layers between amorphous silica and largely crystalline hafnia", "design": {"dopant": "Sn", "codopant": "Ce", "share": 50}, "added_cations_1e14_per_cm2": {"Ce": 3.63, "Sn": 3.63}, "method": "Learned potentials made this structure. NEP89 quenched the two films, and PET-MAD relaxed them, and then, with every mass set to 25 u, melted the middle of the stack at 5000 K, held it at 3200 K for 4.5 ps, cooled it to 1400 K in 9 ps and then to 100 K, and relaxed it. r²SCAN at 500 eV (PAW, Γ point, dipole correction) then relaxed it for up to 12 steps, towards 0.12 eV/Å. Atoms tagged 0 stayed where the potentials put them, and those tagged 2 moved as one body. The undoped stacks' and crystalline oxides' values were calculated beforehand in the DFT code, with the same PAW files. A threshold shift is the vacuum step of a blank, which is the same stack with a layer of HfO₂, less this stack's.", "check_against_measurements": "This method missed its check: for six elements, differences between mean shifts were 0.32 V off, where 0.25 was allowed and predicting no change gives 0.44. That supports a large change's direction, and not its size. The other quantities are unchecked. No measured shift was compared for Ce. No measured shift was compared for Sn.", "limits": "There is no silicon channel, gate metal or fixed charge, and the layer was put at the interface by hand. The potentials have no explicit long-range electrostatics. PET-MAD's energies favour large dipoles more than r²SCAN's do, so it probably exaggerates differences between layers. The slab's free faces can set its gap. The melt's height is fixed by an assumed volume for each oxide, which the added thickness mostly repeats.", "note": "This is one small glass. Its step scatters from glass to glass by 0.6 to 1.2 V, depending on the layer, so only the mean of many is a prediction. A state's shares are as the DFT code divides it among the atoms, and another division would give other shares.", "zero_of_the_shifts": "The blank only adds HfO₂ to HfO₂, which should shift nothing, yet its vacuum step lies 0.26 ± 0.05 V from that of the stack with no layer, for an unknown cause. So the zero of these shifts is unsure by about that much, and those from the blank were mostly more negative than the measured ones.", "threshold_shift_of_all_cells_V": {"mean": -0.331, "standard_error": 0.055, "cells": 119, "mean_from_the_stack_with_no_layer": -0.073}, "r2SCAN": {"vacuum_step_hafnia_less_silica_eV": -1.965, "slab_gap_eV": 1.392, "highest_filled_state_shares": {"Si": 0.01, "O": 0.95, "Hf": 0.02, "Ce": 0.02, "Sn": 0.0}, "lowest_empty_state_shares": {"Si": 0.0, "O": 0.05, "Hf": 0.0, "Ce": 0.95, "Sn": 0.0}, "threshold_shift_V": 0.425, "largest_force_left_eV_per_angstrom": 0.098, "dopants": {"Ce": {"effective_coordination_number": 4.22, "oxygen_bond_angstrom": 2.18, "share_of_its_oxygens_on_Si": 0.33, "share_of_its_oxygens_on_Hf": 0.67}, "Sn": {"effective_coordination_number": 5.38, "oxygen_bond_angstrom": 2.052, "share_of_its_oxygens_on_Si": 0.14, "share_of_its_oxygens_on_Hf": 0.86}}, "Si_O_Si_bridges": 39, "oxygens_on_one_Si": 18, "O_O_bonds": 0}, "structure_from_the_learned_potentials": {"cell_angstrom": [10.5, 10.5, 30.0], "elements": "Si O Si O O O O Si Si Si O Si Si O O O O O Si O O O Si Si O O Si O O Si Si O Si O O O O O Si O O Si O O O O O Si Si O O O O Si Si O O O O O O Si Si O O O O Si O Si O O O Hf Hf O Hf Hf O Hf Hf O O O O O O O O O Hf Hf Hf O O O O O O O Hf Hf Hf Hf O O O O Hf O O O Hf O O Hf O O O O O Hf O O O O O Hf O O O O Hf O Hf Hf Hf Hf O O O O O Hf Ce Sn O Sn Ce O Sn O O O O O O O O O Ce O Ce O O Sn O O", "tags": "111110010000110110011101010101100001001110000101001011000001110010111011222111211211211111222111121211121212111112122212112122121112111112111221111111111111111111111111", "positions_angstrom": [[7.507, 5.746, 9.963], [2.055, 0.807, 16.059], [1.537, 4.277, 10.649], [8.046, 1.847, 11.444], [9.309, 3.437, 13.167], [4.228, 0.771, 6.138], [3.615, 0.023, 8.492], [10.395, 6.783, 10.236], [8.544, 1.323, 6.254], [1.654, 8.799, 6.758], [7.317, 7.693, 6.235], [6.32, 3.353, 6.29], [8.061, 2.39, 12.959], [7.573, 4.125, 9.665], [10.498, 6.438, 8.679], [6.519, 6.01, 11.249], [6.546, 2.889, 13.249], [3.289, 8.769, 6.589], [4.272, 9.977, 7.107], [8.855, 6.416, 10.606], [3.691, 1.27, 13.951], [3.11, 6.67, 13.417], [1.027, 1.058, 5.969], [6.164, 3.386, 9.235], [3.034, 5.487, 8.155], [5.695, 2.312, 10.332], [7.544, 6.204, 6.877], [3.137, 4.583, 10.762], [8.376, 9.32, 8.118], [5.546, 4.348, 15.087], [7.143, 5.556, 18.155], [3.107, 3.1, 7.264], [0.102, 6.146, 7.099], [7.594, 2.522, 5.705], [7.888, 10.376, 5.838], [7.101, 6.785, 17.127], [9.104, 5.886, 6.57], [1.35, 9.315, 8.3], [0.457, 3.253, 13.148], [7.102, 0.22, 9.754], [0.809, 5.679, 10.984], [2.081, 4.222, 7.799], [1.308, 1.248, 7.575], [0.946, 4.78, 6.792], [2.177, 1.953, 5.191], [0.974, 3.137, 11.622], [8.712, 1.345, 7.898], [6.629, 1.145, 10.977], [7.343, 9.203, 6.838], [6.665, 4.953, 6.297], [4.515, 4.54, 13.81], [1.139, 9.95, 5.711], [5.89, 0.375, 12.18], [3.87, 5.49, 9.565], [8.544, 0.18, 9.022], [5.803, 9.532, 7.23], [6.145, 2.661, 7.768], [0.892, 7.412, 6.45], [7.179, 6.339, 8.456], [6.397, 0.012, 15.457], [1.323, 3.72, 9.144], [2.376, 1.711, 14.737], [2.012, 0.276, 8.686], [4.918, 3.121, 5.453], [4.725, 8.357, 15.571], [10.025, 1.533, 5.609], [1.68, 0.293, 10.268], [0.429, 9.885, 10.875], [5.164, 4.635, 9.173], [3.613, 2.255, 5.964], [4.136, 6.872, 10.323], [5.861, 9.729, 19.749], [2.031, 9.716, 22.96], [9.037, 8.045, 24.09], [0.298, 5.608, 22.482], [0.258, 6.36, 20.596], [9.047, 2.756, 21.89], [5.664, 1.198, 13.988], [9.046, 4.619, 22.988], [6.681, 8.377, 15.967], [5.348, 7.619, 20.044], [7.288, 6.8, 24.218], [8.961, 2.645, 16.16], [7.291, 3.785, 21.407], [5.535, 1.653, 23.665], [8.843, 9.804, 19.868], [7.288, 1.199, 21.671], [5.76, 5.713, 19.055], [5.566, 1.94, 19.837], [8.12, 1.122, 13.954], [3.778, 0.318, 23.497], [7.279, 0.317, 23.509], [5.534, 8.054, 24.084], [7.338, 7.112, 20.435], [3.864, 1.151, 21.666], [2.626, 3.149, 15.505], [9.674, 5.727, 15.874], [3.79, 9.24, 24.8], [6.919, 3.962, 17.711], [9.038, 1.649, 23.681], [8.938, 3.154, 18.019], [2.727, 5.115, 14.711], [8.327, 0.788, 15.912], [3.798, 5.612, 22.481], [8.979, 2.108, 19.879], [2.037, 1.653, 23.663], [3.723, 6.309, 20.5], [2.026, 7.146, 22.284], [9.245, 7.792, 20.302], [3.534, 8.972, 20.41], [3.771, 3.67, 18.212], [0.314, 3.686, 21.445], [2.035, 2.71, 21.875], [5.548, 4.626, 22.978], [2.169, 5.651, 16.527], [0.277, 0.315, 23.508], [5.528, 7.145, 22.278], [3.787, 6.798, 24.221], [10.085, 0.929, 17.902], [0.283, 9.235, 24.809], [4.075, 0.936, 17.869], [7.354, 0.614, 19.675], [7.277, 9.238, 24.809], [0.512, 8.992, 20.69], [2.047, 4.623, 22.979], [0.288, 6.794, 24.227], [3.782, 3.669, 21.457], [7.302, 5.61, 22.48], [0.233, 1.184, 21.689], [7.234, 1.447, 17.817], [1.002, 1.929, 13.893], [5.536, 9.718, 22.948], [3.79, 5.793, 17.98], [4.671, 5.258, 16.173], [0.271, 6.023, 17.457], [0.258, 0.328, 19.792], [5.549, 2.753, 21.874], [2.034, 8.049, 24.089], [9.84, 7.642, 18.372], [8.723, 5.225, 18.575], [1.442, 9.746, 18.358], [9.04, 7.142, 22.282], [9.031, 9.712, 22.963], [4.032, 0.325, 19.807], [8.741, 5.991, 14.056], [1.989, 7.661, 20.314], [5.53, 2.776, 15.68], [5.435, 2.539, 17.751], [3.018, 9.05, 16.432], [2.046, 1.553, 19.851], [0.508, 9.006, 14.071], [0.396, 3.901, 17.953], [2.407, 9.212, 14.471], [0.822, 7.984, 16.201], [1.024, 4.605, 13.802], [0.334, 10.117, 12.445], [9.703, 0.058, 10.076], [8.186, 9.451, 17.001], [1.993, 6.722, 18.575], [0.376, 8.266, 10.616], [1.982, 2.376, 17.636], [10.005, 10.186, 15.359], [4.804, 6.544, 12.386], [7.342, 7.7, 14.303], [4.451, 7.715, 18.172], [10.217, 9.309, 17.225], [10.13, 7.38, 13.463], [6.972, 4.986, 14.773]]}, "structure_after_r2SCAN": {"cell_angstrom": [10.5, 10.5, 30.0], "elements": "Si O Si O O O O Si Si Si O Si Si O O O O O Si O O O Si Si O O Si O O Si Si O Si O O O O O Si O O Si O O O O O Si Si O O O O Si Si O O O O O O Si Si O O O O Si O Si O O O Hf Hf O Hf Hf O Hf Hf O O O O O O O O O Hf Hf Hf O O O O O O O Hf Hf Hf Hf O O O O Hf O O O Hf O O Hf O O O O O Hf O O O O O Hf O O O O Hf O Hf Hf Hf Hf O O O O O Hf Ce Sn O Sn Ce O Sn O O O O O O O O O Ce O Ce O O Sn O O", "tags": "111110010000110110011101010101100001001110000101001011000001110010111011222111211211211111222111121211121212111112122212112122121112111112111221111111111111111111111111", "positions_angstrom": [[7.526, 5.764, 9.956], [2.141, 1.085, 16.223], [1.598, 4.369, 10.673], [8.13, 1.984, 11.5], [9.424, 3.634, 13.18], [4.228, 0.771, 6.138], [3.615, 0.023, 8.492], [10.398, 6.832, 10.228], [8.544, 1.323, 6.254], [1.654, 8.799, 6.758], [7.317, 7.693, 6.235], [6.32, 3.353, 6.29], [8.154, 2.621, 12.978], [7.61, 4.146, 9.644], [10.498, 6.438, 8.679], [6.518, 6.013, 11.224], [6.66, 3.173, 13.274], [3.289, 8.769, 6.589], [4.272, 9.977, 7.107], [8.86, 6.456, 10.604], [3.819, 1.545, 14.162], [3.163, 6.874, 13.51], [1.027, 1.058, 5.969], [6.201, 3.404, 9.224], [3.034, 5.487, 8.155], [5.759, 2.366, 10.365], [7.544, 6.204, 6.877], [3.199, 4.728, 10.786], [8.376, 9.32, 8.118], [5.578, 4.687, 15.178], [7.21, 5.928, 18.33], [3.107, 3.1, 7.264], [0.102, 6.146, 7.099], [7.594, 2.522, 5.705], [7.888, 10.376, 5.838], [7.18, 7.168, 17.319], [9.104, 5.886, 6.57], [1.35, 9.315, 8.3], [0.564, 3.445, 13.228], [7.156, 0.258, 9.858], [0.837, 5.755, 10.99], [2.081, 4.222, 7.799], [1.308, 1.248, 7.575], [0.946, 4.78, 6.792], [2.177, 1.953, 5.191], [1.122, 3.268, 11.725], [8.712, 1.345, 7.898], [6.722, 1.248, 11.053], [7.343, 9.203, 6.838], [6.665, 4.953, 6.297], [4.496, 4.708, 13.918], [1.139, 9.95, 5.711], [5.999, 0.594, 12.335], [3.919, 5.543, 9.5], [8.544, 0.18, 9.022], [5.803, 9.532, 7.23], [6.145, 2.661, 7.768], [0.892, 7.412, 6.45], [7.179, 6.339, 8.456], [6.516, 0.377, 15.618], [1.38, 3.755, 9.192], [2.471, 1.975, 14.895], [2.012, 0.276, 8.686], [4.918, 3.121, 5.453], [4.897, 8.718, 15.688], [10.025, 1.533, 5.609], [1.697, 0.308, 10.272], [0.431, 9.94, 10.894], [5.182, 4.638, 9.151], [3.613, 2.255, 5.964], [4.188, 6.949, 10.204], [5.921, 10.137, 19.889], [2.094, 10.153, 23.099], [9.1, 8.481, 24.229], [0.361, 6.045, 22.621], [0.319, 6.775, 20.73], [9.109, 3.188, 22.031], [5.797, 1.512, 14.095], [9.11, 5.055, 23.126], [6.867, 8.753, 16.134], [5.408, 8.025, 20.161], [7.351, 7.236, 24.357], [9.039, 3.018, 16.274], [7.354, 4.212, 21.553], [5.598, 2.089, 23.804], [8.909, 10.215, 20.015], [7.341, 1.621, 21.812], [5.814, 6.084, 19.207], [5.639, 2.358, 19.966], [8.201, 1.425, 14.063], [3.841, 0.754, 23.636], [7.342, 0.753, 23.648], [5.598, 8.49, 24.223], [7.4, 7.514, 20.566], [3.934, 1.579, 21.803], [2.672, 3.425, 15.664], [9.783, 6.013, 16.076], [3.853, 9.676, 24.939], [6.986, 4.347, 17.838], [9.101, 2.085, 23.819], [9.004, 3.524, 18.14], [2.751, 5.396, 14.85], [8.441, 1.15, 16.025], [3.861, 6.048, 22.619], [9.033, 2.508, 20.02], [2.1, 2.089, 23.801], [3.793, 6.743, 20.658], [2.089, 7.582, 22.422], [9.303, 8.201, 20.426], [3.593, 9.387, 20.535], [3.845, 4.037, 18.337], [0.377, 4.116, 21.597], [2.099, 3.145, 22.022], [5.611, 5.062, 23.116], [2.227, 5.984, 16.668], [0.34, 0.751, 23.646], [5.591, 7.582, 22.417], [3.85, 7.234, 24.36], [10.252, 1.38, 18.046], [0.346, 9.671, 24.948], [4.157, 1.325, 18.007], [7.413, 1.021, 19.825], [7.34, 9.674, 24.948], [0.565, 9.394, 20.88], [2.11, 5.059, 23.118], [0.351, 7.23, 24.366], [3.843, 4.098, 21.605], [7.366, 6.046, 22.619], [0.305, 1.616, 21.827], [7.328, 1.834, 17.955], [1.117, 2.139, 14.012], [5.6, 10.154, 23.087], [3.853, 6.148, 18.102], [4.691, 5.591, 16.251], [0.358, 6.38, 17.649], [0.316, 0.719, 19.96], [5.613, 3.184, 22.014], [2.097, 8.485, 24.228], [9.934, 8.035, 18.51], [8.783, 5.593, 18.765], [1.507, 10.11, 18.574], [9.104, 7.578, 22.421], [9.094, 10.149, 23.102], [4.086, 0.742, 19.951], [8.889, 6.261, 14.232], [2.047, 8.082, 20.438], [5.652, 3.132, 15.797], [5.512, 2.916, 17.864], [3.161, 9.391, 16.469], [2.118, 1.954, 19.984], [0.571, 9.283, 14.172], [0.467, 4.258, 18.128], [2.476, 9.55, 14.528], [0.953, 8.346, 16.344], [1.096, 4.802, 13.903], [0.334, 10.227, 12.461], [9.721, 0.095, 10.062], [8.331, 9.861, 17.181], [2.074, 7.043, 18.752], [0.351, 8.316, 10.638], [2.027, 2.722, 17.776], [10.112, 10.518, 15.461], [4.715, 6.465, 12.271], [7.778, 8.123, 14.599], [4.501, 8.081, 18.292], [10.373, 9.697, 17.356], [10.388, 7.554, 13.624], [6.926, 5.424, 14.763]]}, "run_times": ["melt and quench of 2 cells with the learned potential PET-MAD, 64 runs (168 atoms): 2,200 to 5,643 s each on 4 vCPUs (AMD EPYC, Intel Xeon).", "r²SCAN relaxation, 127 runs (168 atoms): 482 to 7,716 s each on 16 vCPUs (AMD EPYC, Intel Xeon).", "HSE06 single point, 4 runs (168 atoms): 494 to 1,278 s each on 16 vCPUs (AMD EPYC, Intel Xeon)."]}